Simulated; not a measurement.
{"formula": "ScAuZn", "space_group": "P-62m", "property": "Bader charges", "method": {"name": "r²SCAN, with Bader's analysis of the density", "program": "our DFT code", "known_error": "In our tests on over 100 crystals, our DFT code's and VASP's mean charges of an element differed by 0.01 e in the median, and by about 0.3 e at most, in perchlorates, where our DFT code's match a calculation with all the electrons."}, "notes": ["Sites are numbered by element in the order of the structure's list, and are given only where an element's atoms differ by 0.05 e or more.", "A Bader charge is not an oxidation state: in a salt it's usually smaller, and in an alloy it also counts how the atoms share the space.", "Our own script averages the atoms' charges, and gives any maximum of the density on a bond between two like atoms of a non-metal or metalloid to those atoms.", "Electrons between the atoms, as in an electride, count as an atom's unless the density has a maximum there.", "The values leave out spin–orbit coupling."], "caution": "The crystal's structure or ground state is in some doubt; see the notes after the results.", "structure": {"cell": {"a": 7.301, "c": 3.519}, "sites": [["Sc", "3f", 0.3987, 0, 0], ["Au", "1a", 0, 0, 0], ["Au", "2d", "1/3", "2/3", 0.5], ["Zn", "3g", 0.7294, 0, 0.5]], "relaxed_in": "r²SCAN", "starting_structure": "a calculated one from the Open Quantum Materials Database"}, "values": {"mean_charges_e": {"Sc": 1.64, "Au": -1.62, "Zn": -0.02}, "charges_of_unlike_sites_e": {"Au1": -1.34, "Au2": -1.77}, "mean_basin_volumes_Å3": {"Sc": 11.3, "Au": 26.6, "Zn": 16.3}}, "ground_state": {"method": "r²SCAN", "program": "our DFT code", "energy_above_hull_meV_per_atom": 0, "magnetic_order": "none"}, "notes_on_the_results": {"notes": ["The remaining notes are on the crystal's structure and ground state.", "Spin–orbit coupling takes the ground state's density of states at the Fermi level from 0.78 to 0.62 per eV per atom. So large a change may come from a sharp peak, and is then unreliable."]}, "run_times": {"this_property": ["Our DFT code, r²SCAN single point with Bader charges (9 atoms, 686 k-points): 31 s on 4 vCPUs (AMD EPYC)."]}}